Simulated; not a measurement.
{"formula": "C4H6MnO5", "space_group": "Pna2_1", "property": "altermagnetism and spin splitting", "method": {"name": "r²SCAN+U+rVV10 (U = 1.7 eV on Mn)", "program": "dft", "known_error": "Its classing of a given order agreed with a second analysis for all 137 antiferromagnets in our tests, and r²SCAN overstated the largest splitting by 40% in the one metal that we set against photoemission (Yang et al., arXiv:2405.12575)."}, "notes": ["The remaining notes are on the crystal's structure and ground state.", "In our tests on oxides of divalent Mn or Ni, the gap in r²SCAN with a U was mostly too narrow, by up to 1.8 eV.", "r²SCAN+U+rVV10 can choose the wrong magnetic order, or give one to a crystal that really has none."], "values": {"is_altermagnet": true, "largest_spin_moment_within_a_sphere_μB": 4.21, "wave_type": "d", "mean_splitting_in_the_top_1_eV_of_filled_states_eV": 0.004, "mean_splitting_in_the_bottom_1_eV_of_empty_states_eV": 0.009, "largest_splitting_in_those_filled_states_eV": 0.025, "is_clearly_below_other_sorts_of_order": true, "best_other_order_less_best_altermagnet_meV_per_magnetic_atom": 0.8}, "structure": {"cell": {"a": 8.054, "b": 8.24, "c": 9.45}, "sites": [["Mn", "4a", 0.2172, 0.2177, 0], ["H", "4a", -0.0042, 0.3563, 0.2389], ["H", "4a", 0.0302, 0.7528, 0.9839], ["H", "4a", 0.0027, 0.0441, 0.1573], ["H", "4a", 0.1566, 0.1815, 0.405], ["H", "4a", 0.1606, 0.3404, 0.5316], ["H", "4a", 0.1818, -0.0011, 0.2177], ["C", "4a", 0.0345, 0.4484, 0.8824], ["C", "4a", 0.0668, 0.4128, 0.3239], ["C", "4a", 0.0902, 0.2876, 0.4443], ["C", "4a", 0.2375, 0.4595, 0.2661], ["O", "4a", 0.029, 0.6507, 0.4713], ["O", "4a", 0.1205, 0.032, 0.1329], ["O", "4a", 0.1794, 0.0715, 0.82], ["O", "4a", 0.1855, 0.4354, 0.8515], ["O", "4a", 0.2052, 0.8752, 0.6648]], "relaxed_in": "r²SCAN+U+rVV10 (U = 1.7 eV on Mn)", "starting_structure": "a measured one from the Crystallography Open Database"}, "ground_state": {"method": "r²SCAN+U+rVV10", "program": "dft", "energy_above_hull_meV_per_atom": 92, "magnetic_order": "antiferromagnetic"}, "notes_on_the_results": {"notes": ["In the calculated order, spins are opposed in all of the Mn–Mn pairs at 4.06 Å. The real crystal's pattern can be another.", "It is an altermagnet, of d-wave type. No translation or inversion takes one spin's atoms to the other's, but a glide reflection does. So the two spins' bands are split, with a sign that changes across two surfaces through Γ. Of the orders that were searched, the best that isn't an altermagnet lies 0.8 meV per Mn higher. That compares the best order of each sort on the structure and k-points of the search's rougher runs, and so leaves out what each gains by relaxing. An order that alternates from cell to cell is no altermagnet. For each of the 7 distinct ways to double the cell, the one that is most like this order was also run, with no atom moved from this order's own relaxed structure. The lowest of those, which alternates across the (001) planes, lies 0.8 meV per Mn higher. The energy that is given for the best other order counts the lowest of the doubled cells too.", "The splittings leave out spin–orbit coupling, and are between each band and the same band of the other spin at its k-point. A mean splitting is over a mesh of 251 k-points that is skewed to keep off the planes where symmetry allows no splitting. The largest splitting found in the top 1 eV of the filled states is 0.025 eV, between −0.54 and −0.52 eV from the valence top, at a point near k = (0.25, 0.25, 0). Bands are paired in order of energy, which understates a splitting where they cross. Here k is in the reciprocal axes of the conventional cell."]}, "run_times": {"this_property": ["r²SCAN+U+rVV10 single point with band energies (64 atoms, 72 k-points, bands at 125 k-points, spin-polarised): 3.5 min on 16 vCPUs (AMD EPYC).", "r²SCAN+U+rVV10 single point, 8 runs (spin-polarised): from 32 s (64 atoms, 32 k-points) to 53 s (128 atoms, 16 k-points) on 16 vCPUs (AMD EPYC), summing to 6.0 min.", "Together these used 2.5 vCPU-hours."]}}